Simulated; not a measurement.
{"formula": "Y2O3", "space_group": "Ia-3", "property": "a calculation that gave no result", "of": {"calculation": "a search for hops in a learned potential", "settings": {"ion": "O", "by": "interstitial"}}, "method": {"name": "a search for hops in a learned potential, for the crystal as relaxed in r²SCAN", "program": "UPET 0.3.1, and our DFT code"}, "notes": ["The remaining notes are on the crystal's structure and ground state.", "The gap in r²SCAN is typically 20 to 30% too narrow, by our tests."], "caution": "The crystal's structure or ground state is in some doubt; see the notes after the results.", "structure": {"cell": {"a": 10.61}, "sites": [["Y", "8a", 0, 0, 0], ["Y", "24d", 0.2826, 0, 0.25], ["O", "48e", 0.0983, 0.1408, 0.6299]], "relaxed_in": "r²SCAN", "starting_structure": "a measured one from the Crystallography Open Database"}, "ground_state": {"method": "r²SCAN", "program": "our DFT code", "energy_above_hull_meV_per_atom": 0, "magnetic_order": "none"}, "notes_on_the_results": {"notes": ["No barrier is given for interstitial O, since the search in the learned potential failed to reach the saddle of a hop that may decide the barrier, and a second search, in PET-OMat, gave no sound path either. So DFT had no sound path to calculate. The search ran in the learned potential PET-MAD, in a supercell of 80 atoms that repeats every 10.6 Å, with the crystal's lattice held. The interstitial's forms were then relaxed again in a cell of 320 atoms (18.4 Å), whose energies are given. The potential has no notion of charge. The interstitial can rest in several forms. Form A is at (0.14, 0.14, 0.14), with 4 Y at 2.23 Å and 6 O at 2.61 to 2.67 Å. Form B, which is 2.04 eV higher, is at (0.40, 0.16, 0.02), with 1 O at 1.46 Å. Halfway along, and roughly relaxed by the potential in the smaller cell, one hop whose saddle wasn't reached lies at 0.82 eV. The search broke down there, so that is no result. Its band had its highest image at 13.99 eV when given up, which is no result either. The search was then repeated with PET-OMat as the potential. As the potential relaxes them, without DFT, the hops that it followed to a saddle cross the crystal in all three directions at 1.83 eV, which is at best an upper limit. That figure doesn't count as a value. Halfway along, and roughly relaxed by the potential in the smaller cell, one hop whose saddle wasn't reached lies at 0.57 eV (though its saddle is probably over 0.61). The search broke down there, so that is no result. Its band had its highest image at 29.12 eV when given up, which is no result either. Every barrier, place, length and energy here, but the perfect crystal's, comes from structures that the learned potential relaxed and DFT didn't. Fixed settings of the search for hops, unless a run says otherwise: BFGS relaxes the defect's forms to 0.015 eV/Å or for 150 steps, whichever comes first. A band starts with 5 to 9 images between its ends, and has springs of 1 eV/Å² and the improved tangent. FIRE moves it to 0.3 eV/Å or for 25 steps, and then, with its top image climbing and looser limits for the others, to 0.04 eV/Å or for 80 steps. A band that passes a resting place is split there. A top image that hasn't settled is then moved on its own, by BFGS. A hop is given up if its ends relax to other places, if over 0.12 eV/Å is left on its top image, or if an atom jumps over 2.2 Å between images. In a larger cell BFGS relaxes each form and saddle to 0.01 eV/Å or for 110 steps, with a saddle kept from moving along its band. Any band still running 120 minutes into the search is stopped, and so is any relaxation at 180 minutes. Within one search, any second potential only recalculates the energies, with no atom moved, and its figures aren't given here.", "The remaining notes are on the crystal's structure and ground state.", "Only estimates put some other structures of this formula higher, so one may still be lower. They rest partly on a stored DFT result in ABINIT's r²SCAN, shifted by a fit to the scale of our DFT code's r²SCAN, and partly on structures that a learned potential relaxed, and DFT didn't."]}, "run_times": {"this_calculation": ["The learned potential PET-MAD, relaxations and nudged elastic bands for an interstitial's hops (81 atoms, minima and saddles relaxed again with 321 atoms): 2.0 h on 16 vCPUs (AMD EPYC).", "The learned potential PET-OMat, relaxations and nudged elastic bands for an interstitial's hops (81 atoms, at least 11 paths, minima and saddles relaxed again with 321 atoms): 77 min on 16 vCPUs (AMD EPYC).", "Together these used 53 vCPU-hours."]}}